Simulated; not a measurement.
{"formula": "GdHBrCl", "space_group": "P-3m1", "property": "orbital make-up of the electronic states", "method": {"name": "r²SCAN+rVV10, with Löwdin's projections of the states", "program": "our DFT code", "known_error": "In our tests on 61 crystals, our DFT code and VASP agreed within 0.05 eV on a centre and 1 point on a share nine times in ten, but another choice of orbitals often changes a share by 10 to 60% of itself, and typically moves a centre by 0.1 eV, or by 0.3 for an early metal's d and 0.7 for a metal's p."}, "notes": ["Our DFT code projects the states on free atoms' orbitals, made orthogonal by Löwdin's method, and our own script averages over energy, so counts and shares are approximate.", "A shell's centre is the mean energy of the middle 80% of its filled states, over all its element's atoms, and its marks are the means around their 10% and 90% points. Its count includes its share of the bonds, so a formally empty shell has one too.", "r²SCAN puts Gd's filled 4f states about 3 eV too high, and its empty ones too low.", "Energies are from the valence-band top, and states are counted down to −12 eV, or −17 for Gd 5d, Br 4p and Cl 3p. A shell may have gaps between its marks, so its centre is a mean and needn't be a level. Weight in a distant band can pull a mark far out, and the centre too.", "The shares of the highest filled and the lowest empty state are means over any states that are degenerate with them. Those within 0.3 eV can differ, since a flatter band nearby can outweigh that state.", "The rest of the states lies in shells that aren't named, such as most elements' outer s, or in no orbital, as between the atoms. Most metals' empty p shells aren't projected on, so their neighbours' counts and shares take in part of that weight.", "The d shell of Gd is wide enough to take in part of the neighbours' states, so its weight in the filled states can be too high.", "These states are calculated without spin–orbit coupling, which would split Br 4p and Gd 4f.", "The remaining notes are on the crystal's structure and ground state.", "The gap of a halide in r²SCAN+rVV10 is typically 25 to 35% too narrow, by our tests.", "r²SCAN+rVV10 can choose the wrong magnetic order, or give one to a crystal that really has none."], "structure": {"cell": {"a": 3.824, "c": 13.444}, "sites": [["Gd", "2c", 0, 0, 0.2379], ["H", "2d", "1/3", "2/3", 0.2394], ["Br", "2d", "1/3", "2/3", 0.6178], ["Cl", "2d", "1/3", "2/3", 0.8911]], "relaxed_in": "r²SCAN+rVV10", "starting_structure": "a calculated one from the Open Quantum Materials Database"}, "values": {"filled_shells": {"Gd 5d": {"electrons_per_atom": 1.9, "centre_eV": null, "lower_mark_eV": null, "upper_mark_eV": -0.8}, "Gd 4f": {"electrons_per_atom": 7.1, "centre_eV": -3.56, "lower_mark_eV": -3.7, "upper_mark_eV": -3.4}, "H 1s": {"electrons_per_atom": 1.2, "centre_eV": -1.97, "lower_mark_eV": -4.1, "upper_mark_eV": -0.5}, "Br 4p": {"electrons_per_atom": 5.3, "centre_eV": -1.81, "lower_mark_eV": -3.2, "upper_mark_eV": -0.8}, "Cl 3p": {"electrons_per_atom": 5.4, "centre_eV": -2.57, "lower_mark_eV": -3.8, "upper_mark_eV": -1.4}}, "shares_within_0.3_eV_of_the_valence_band_top_percent": {"Br 4p": 43, "H 1s": 26, "Cl 3p": 13, "Gd 5d": 11, "Gd 4f": 5, "the rest": 2}, "shares_within_0.3_eV_of_the_conduction_band_bottom_percent": {"Gd 4f": 96, "Gd 5d": 2, "the rest": 1}, "shares_of_the_highest_filled_state_percent": {"Br 4p": 42, "H 1s": 31, "Cl 3p": 12, "Gd 4f": 7, "Gd 5d": 5, "the rest": 2}, "shares_of_the_lowest_empty_state_percent": {"Gd 4f": 93, "Gd 5d": 5, "the rest": 2}}, "ground_state": {"method": "r²SCAN+rVV10", "program": "our DFT code", "energy_above_hull_meV_per_atom": 0, "magnetic_order": "antiferromagnetic"}, "notes_on_the_results": {"notes": ["Part of Gd 5d lies far down, among the s bands, which pull its lower mark down to −10.6 eV, and can pull its centre too, which comes out at −2.73 eV, so neither is given as a value."]}, "run_times": {"this_property": ["Our DFT code, r²SCAN+rVV10 single point with density of states (32 atoms, 48 k-points, 360-point k-mesh for the density of states, spin-polarised): 4.9 min on 16 vCPUs (Intel Xeon)."]}}